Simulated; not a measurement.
{"formula": "Rb2VAs2", "space_group": "Ibam", "property": "effective masses", "method": {"name": "r²SCAN+rVV10 without spin–orbit coupling or phonons, as the bare bands' conductivity masses, averaged over each edge's carriers at 300 K", "program": "The DFT code and BoltzTraP2 26.3.1", "known_error": "We have no test on magnets, whose masses depend strongly on the functional."}, "notes": ["A carrier's mass is the harmonic mean over directions.", "The distance to the next band is the least at one k-point, among the states within 0.1 eV of the edge.", "The masses are averaged over magnetic domains.", "The moments are held in their order, which a real crystal may have lost at 300 K. Another order, even of nearly the same energy, can halve or double a heavy mass.", "Values are capped at 50 mₑ. A heavier mass is only rough, and the interpolation's noise can make it far too light.", "The remaining notes are on the crystal's structure and ground state.", "r²SCAN+rVV10 can choose the wrong magnetic order, or give one to a crystal that really has none."], "caution": "Some of these results are doubtful; see the notes after them.", "values": {"electron_mass_mₑ": 0.27, "electron_masses_by_direction_mₑ": {"along c": 0.094, "along b": 2.7, "along a": 9.2}, "electron_density_of_states_mass_mₑ": 1.1, "effective_density_of_conduction_states_at_300_K_per_cm3": 2.9e+19, "distance_to_the_next_conduction_band_of_its_spin_eV": 0.72, "hole_mass_mₑ": 0.31, "hole_masses_by_direction_mₑ": {"along c": 0.1, "along b": "over 50", "along a": "over 50"}, "hole_density_of_states_mass_mₑ": 2.5, "effective_density_of_valence_states_at_300_K_per_cm3": 1e+20, "distance_to_the_next_valence_band_of_its_spin_eV": 0.1}, "structure": {"cell": {"a": 7.415, "b": 13.797, "c": 6.254}, "sites": [["Rb", "8j", 0.1514, 0.3478, 0], ["V", "4a", 0, 0, 0.25], ["As", "8j", 0.1747, 0.0947, 0]], "relaxed_in": "r²SCAN+rVV10", "starting_structure": "a calculated one from the Open Quantum Materials Database"}, "ground_state": {"method": "r²SCAN+rVV10", "program": "dft", "energy_above_hull_meV_per_atom": 0, "magnetic_order": "antiferromagnetic"}, "notes_on_the_results": {"notes": ["Holes: 0.10 mₑ along c, 150 along b and 290 along a, with a harmonic mean of 0.31. Their density-of-states mass, with all bands and valleys, is 2.51 mₑ. At the edge's own wavevector, the next band of its spin lies 0.30 eV lower. Among the states within 0.1 eV of the edge, that vertical distance falls to about 0.10 eV.", "The gap of these bands, 0.21 eV, is well under HSE06's, 0.82, but HSE06 can overstate the gaps of such compounds, so either may be the nearer.", "The real crystal may be a metal, without these band edges.", "The magnetic cell is twice as large as the crystal's primitive cell. That folds the bands, so the next band can be the same one, brought from another wavevector.", "The remaining notes are on the crystal's structure and ground state.", "Calculated moments can open a gap as narrow as this crystal's in one that is really a metal, as r²SCAN's do in TaSe₂, though a real gap may also be wider."]}, "run_times": {"this_property": ["r²SCAN+rVV10 single point with band energies, 6 runs (20 atoms, 64 k-points, spin-polarised): from 34 s (bands at 31 k-points) to 4.2 min (bands at 320 k-points) on 16 vCPUs, summing to 12 min.", "BoltzTraP2, band interpolation and Boltzmann transport (20 atoms, 8 bands, 664 irreducible k-points): 17 s on 4 vCPUs (AMD EPYC).", "Together these used 3.1 vCPU-hours."]}}